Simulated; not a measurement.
{"formula": "Ba3Al2S6", "space_group": "C2/c", "property": "Seebeck coefficient against doping and temperature", "of": {"carriers": "electrons"}, "method": {"name": "Boltzmann equation at a constant relaxation time, on HSE06's bands with spin–orbit coupling, as our own script fitted them to its levels and r²SCAN's", "program": "The DFT code and BoltzTraP2 26.3.1", "known_error": "In our only tests with gaps over 1 eV in r²SCAN, on three oxides and TiCoSb, whose gaps reach 2.2 eV, it fell short of all 14 measured coefficients, typically by a third. Our checks add no k-points between the lines that a note describes, so a value can occasionally be off by several times what they show, above all where many bands cross near an edge, as in a supercell."}, "notes": ["Each mass is that of one parabolic band with as many electrons and the same conductivity or Seebeck coefficient.", "The values without an axis are for grains of all orientations side by side. In so low a symmetry the axes are the conductivity's principal ones, which are found anew at each doping and temperature.", "While one sign of carrier conducts, the coefficient depends on how the relaxation time changes with energy, and not on its length. The second set of values has scattering in proportion to the density of states, which in doped crystals missed measurements by more, nearly always falling short, and sometimes had the wrong sign.", "The highest power factor is sought among the dopings of 10¹⁷ to 10²¹ per cm³ that give the coefficient the carriers' own sign, and leave the Fermi level within 0.5 eV of the gap.", "Doping only moves the Fermi level in the static crystal's bands, which is crude at 10²¹ per cm³. Phonon drag and polarons are left out, and whether the crystal can be so doped or so heated isn't calculated.", "The remaining notes are on the crystal's structure and ground state.", "The gap in r²SCAN+rVV10 is typically 20 to 30% too narrow, by our tests."], "values": {"net_doping_per_cm3": [1e+18, 1e+19, 1e+20, 1e+21], "seebeck_coefficient_microvolt_per_K": {"300 K": [-596, -398, -206, -65], "600 K": [-683, -484, -289, -111], "900 K": [-727, -529, -332, -142]}, "seebeck_coefficient_with_scattering_by_density_of_states_microvolt_per_K": {"300 K": [-553, -355, -164, -20], "600 K": [-635, -437, -241, -75], "900 K": [-688, -490, -293, -115]}, "seebeck_coefficient_by_axis_microvolt_per_K": {"best conducting": {"300 K": [-582, -384, -190, -77], "600 K": [-689, -491, -296, -121], "900 K": [-734, -536, -339, -149]}, "second": {"300 K": [-589, -392, -203, -70], "600 K": [-664, -466, -272, -112], "900 K": [-720, -522, -326, -139]}, "third": {"300 K": [-644, -445, -248, -36], "600 K": [-700, -501, -300, -87], "900 K": [-724, -526, -326, -134]}}, "conductivity_over_relaxation_time_1e18_per_ohm_m_s": {"300 K": [0.018, 0.18, 1.7, 12], "600 K": [0.013, 0.13, 1.3, 10], "900 K": [0.011, 0.11, 1.1, 8.8]}, "conductivity_over_relaxation_time_by_axis_1e18_per_ohm_m_s": {"best conducting": {"300 K": [0.023, 0.23, 2.1, 15], "600 K": [0.017, 0.17, 1.6, 13], "900 K": [0.014, 0.14, 1.3, 12]}, "second": {"300 K": [0.022, 0.22, 2.1, 13], "600 K": [0.014, 0.14, 1.4, 10], "900 K": [0.011, 0.11, 1.1, 8.9]}, "third": {"300 K": [0.0096, 0.097, 1.0, 8.3], "600 K": [0.0094, 0.094, 0.93, 6.8], "900 K": [0.0077, 0.077, 0.75, 5.8]}}, "fermi_level_above_the_conduction_band_bottom_eV": {"300 K": [-0.12, -0.06, 0.0, 0.12], "600 K": [-0.3, -0.18, -0.06, 0.1], "900 K": [-0.5, -0.32, -0.14, 0.07]}, "conductivity_mass_in_electron_masses": {"300 K": [1.5, 1.6, 1.6, 2.4], "600 K": [2.1, 2.1, 2.2, 2.8], "900 K": [2.6, 2.6, 2.7, 3.2]}, "seebeck_mass_in_electron_masses": {"300 K": [2.2, 2.2, 2.2, 2.2], "600 K": [2.2, 2.2, 2.2, 2.0], "900 K": [2.0, 2.0, 2.0, 1.9]}, "highest_power_factor_over_relaxation_time_1e10_W_per_m_K2_s": {"300 K": 7.8, "600 K": 15, "900 K": 19}, "doping_at_that_power_factor_per_cm3": {"300 K": 2e+20, "600 K": 4e+20, "900 K": 6e+20}, "seebeck_coefficient_at_that_power_factor_microvolt_per_K": {"300 K": -158, "600 K": -172, "900 K": -182}, "gap_of_these_bands_eV": 4.02}, "structure": {"cell": {"a": 9.053, "b": 14.452, "c": 8.983, "beta": 91.94}, "sites": [["Ba", "4e", 0, 0.0358, 0.25], ["Ba", "8f", 0.0987, 0.3627, 0.01], ["Al", "8f", 0.1831, 0.1652, 0.5672], ["S", "8f", 0.0587, 0.1433, 0.9565], ["S", "8f", 0.1833, 0.4503, 0.3366], ["S", "8f", 0.2273, 0.3069, 0.6675]], "relaxed_in": "r²SCAN+rVV10", "starting_structure": "a guess, made by putting other elements into another crystal's structure, and relaxing or resizing it with learned potentials"}, "ground_state": {"method": "r²SCAN+rVV10", "program": "dft", "energy_above_hull_meV_per_atom": 3, "magnetic_order": "none"}, "notes_on_the_results": {"notes": ["The bands are r²SCAN's, corrected by a fit to HSE06's own levels at 35 k-points. Near the edges the fit misses a point that is left out of it by about 3 meV, on average.", "The bands have a gap of 4.02 eV, against a gap of 3.43 eV in r²SCAN with spin–orbit coupling.", "Within 0.3 eV of their bottom, the conduction bands have minima at a point near k = (0, 0.29, 0) (2 valleys), at a point near k = (0.25, 0, 0) (2 valleys, 0.14 eV higher) and at Γ (one valley, 0.28 eV higher). Here k is in the reciprocal axes of the conventional cell. Valleys with a barrier of under 15 meV between them count as one. Where two bands cross, the interpolation can make the crossing look like a valley.", "The sums count the calculated bands' states within 1.2 eV of the band edges, with BoltzTraP2's limit on the Fermi function's argument (fd._FD_XMAX) set to 60. For the second set, our script finds the mean squared velocity at each energy in bins of 0.005 meV, on up to eight randomly shifted k-meshes.", "BoltzTraP2 interpolated the bands from 500 k-points that symmetry leaves distinct, and misses further points near the edges by about 1 meV. The crystal's lattice planes lie up to 9.0 Å apart, so each k-point near a band edge was put on a line of 12 across the zone, at right angles to those planes. As a check, the sums were repeated with lines of half as many, and with a Fourier series that is smoother from one line to the next, each time with other random shifts. That changes the given tables of Seebeck coefficients and conductivities by 2% or less, with a coefficient's size taken as at least 86 μV/K and at most 500."]}, "run_times": {"this_property": ["r²SCAN single point (22 atoms, 16 k-points): 13 s on 4 vCPUs (AMD EPYC).", "r²SCAN single point (22 atoms, 72 k-points): 9 s on 16 vCPUs (AMD EPYC).", "r²SCAN single point with band energies, 3 runs (22 atoms, 16 k-points): from 8 s (bands at 15 k-points) to 13 s (bands at 60 k-points) on 16 vCPUs (AMD EPYC), summing to 32 s.", "r²SCAN+SOC single point with band energies, 6 runs (22 atoms, 16 k-points): from 18 s (bands at 5 k-points) to 97 s (bands at 73 k-points) on 16 vCPUs (Intel Xeon), summing to 5.1 min.", "Gaussian-process model of a hybrid's correction to the bands, 3 runs: 1 to 2 s each on 4 vCPUs (AMD EPYC), summing to 5 s.", "HSE06+SOC single point with band energies, 2 runs (22 atoms, 8 k-points, light settings): 2.0 min (bands at 18 k-points) and 4.1 min (bands at 12 k-points) on 32 vCPUs.", "r²SCAN+SOC single point with band energies, 4 runs (22 atoms, 16 k-points): from 3.1 min (bands at 84 k-points) to 4.0 min (bands at 83 k-points) on 16 vCPUs (Intel Xeon), summing to 14 min.", "BoltzTraP2, band interpolation and Boltzmann transport, 3 runs (22 atoms, 22 bands): from 13 s to 16 s (both of those: 500 irreducible k-points) on 4 vCPUs (AMD EPYC), summing to 43 s.", "BoltzTraP2, band interpolation and search for valleys (22 atoms, 22 bands, 172 irreducible k-points): 2 s on 4 vCPUs (AMD EPYC).", "Together these used 8.6 vCPU-hours."]}}